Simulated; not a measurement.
{"formula": "K2AgIn3Se6", "space_group": "C2/c", "property": "relaxed structure and ground state", "method": {"name": "B3LYP", "program": "dft", "in_general": "The crystal is relaxed with density functional theory in a plane-wave PAW code, using B3LYP, a hybrid functional that was fitted to molecules, with a fifth of exact exchange, with spin. DFT starts from a learned potential's guess (PET-MAD or PET-OMat) where that lies near the starting structure, and from the starting structure too where the guess goes far. A few collinear magnetic orders are tried wherever a moment survives, and the relaxation keeps the starting symmetry unless such an order lowers it. All this is at 0 K, for perfectly ordered crystals, without zero-point energy, spin–orbit coupling, a Hubbard U or long-range dispersion forces. Here r²SCAN relaxes each crystal first and searches its magnetic orders. B3LYP then relaxes it again on a coarser k-mesh, and its energy is corrected to the usual mesh by the change that r²SCAN shows between the two. In HSE06, where we tested it, that leaves an error of about 2 meV per atom in an insulator, and up to 20 in a metal. Where both functionals give a crystal no moments and a gap of over 0.15 eV, and r²SCAN shows that the coarser mesh displaces its structure, that is corrected in the same way."}, "structure": {"cell": {"a": 12.093, "b": 12.042, "c": 21.827, "beta": 98.35}, "sites": [["K", "8f", 0.0654, 0.1751, 0.0838], ["K", "8f", 0.1509, 0.4554, 0.4162], ["Ag", "4e", 0, 0.0666, 0.25], ["Ag", "4e", 0, 0.5661, 0.25], ["In", "8f", 0.0366, 0.1837, 0.8893], ["In", "8f", 0.2136, 0.4342, 0.6118], ["In", "8f", 0.2444, 0.1841, 0.75], ["Se", "8f", 0.0462, 0.3336, 0.541], ["Se", "8f", 0.1059, 0.429, 0.1757], ["Se", "8f", 0.1145, 0.0562, 0.6742], ["Se", "8f", 0.1451, 0.2032, 0.3246], ["Se", "8f", 0.1565, 0.0344, 0.9592], ["Se", "8f", 0.1546, 0.3117, 0.8261]], "relaxed_in": "B3LYP", "starting_structure": "a calculated one from the Materials Project", "before_relaxation": {"space_group": "C2/c", "cell": {"a": 11.748, "b": 11.724, "c": 21.384, "beta": 98.1}, "sites": [["K", "8f", 0.0699, 0.1773, 0.0831], ["K", "8f", 0.1549, 0.4498, 0.4168], ["Ag", "4e", 0, 0.0625, 0.25], ["Ag", "4e", 0, 0.5653, 0.25], ["In", "8f", 0.0351, 0.1862, 0.8886], ["In", "8f", 0.2146, 0.4369, 0.6117], ["In", "8f", 0.2471, 0.186, 0.75], ["Se", "8f", 0.0483, 0.334, 0.5393], ["Se", "8f", 0.1006, 0.4261, 0.1748], ["Se", "8f", 0.1171, 0.0544, 0.6744], ["Se", "8f", 0.1397, 0.201, 0.3254], ["Se", "8f", 0.1564, 0.0385, 0.9609], ["Se", "8f", 0.1556, 0.3175, 0.8257]]}}, "values": {"volume_Å3_per_atom": 32.76, "density_g_per_cm3": 4.24, "formation_energy_eV_per_atom": -0.939, "band_gap_eV": 2.19, "least_direct_gap_eV": 2.19, "magnetic_order": "none"}, "notes_on_the_results": {"notes": ["Relaxed K₂AgIn₃Se₆: space group C2/c, 48 atoms in the primitive cell, 32.76 Å³ per atom, 4.24 g/cm³", "Neighbours: K1 and K2 have 7 Se at 3.42 to 3.70 Å. Ag1 and Ag2 have 4 Se at 2.74 to 2.76 Å [AgSe₄ tetrahedron, angles 106 to 115°]. In1, In2 and In3 have 4 Se at 2.61 to 2.65 Å [InSe₄ tetrahedron, angles 100 to 119°]. Se1 and Se5 have 2 In at 2.65 Å (107° apart) and 3 K at 3.44 to 3.70 Å. Se2, Se3, Se4 and Se6 have 2 In at 2.61 to 2.63 Å, 1 Ag at 2.74 to 2.76 Å and 2 K at 3.42 to 3.69 Å.", "Formation energy: −0.939 eV per atom, from bcc K (space group Im-3m), fcc Ag (space group Fm-3m), tetragonal In (space group I4/mmm) and trigonal Se (space group P3_121).", "Magnetism: no moments.", "r²SCAN had relaxed the crystal to 30.67 Å³ per atom.", "Band gap (B3LYP): 2.19 eV, direct, at Γ. On this structure r²SCAN's gap is 1.45 eV, and direct."]}, "run_times": {"this_calculation": ["The learned potential PET-MAD, first guess at the structure, which DFT may not use (48 atoms): 10 s on 4 vCPUs (AMD EPYC).", "r²SCAN single point, 3 runs (48 atoms): from 24 s (36 k-points) to 67 s (9 k-points, spin-polarised) on 16 vCPUs (AMD EPYC), summing to 1.9 min.", "r²SCAN single point (48 atoms, 4 k-points): 36 s on 4 vCPUs (Intel Xeon).", "r²SCAN relaxation (48 atoms, 9 k-points, 5 steps): 18 s on 16 vCPUs (AMD EPYC).", "B3LYP relaxation (48 atoms, 4 k-points, 7 steps): 2.6 min on 32 vCPUs (Intel Xeon).", "r²SCAN single point with band energies, 2 runs (48 atoms, 9 k-points): 85 s (bands at 5 k-points) and 1.7 min (bands at 40 k-points) on 16 vCPUs (Intel Xeon).", "B3LYP single point (48 atoms, 4 k-points): 29 s on 32 vCPUs (AMD EPYC).", "Together these used 3.1 vCPU-hours."]}}